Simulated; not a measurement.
{"formula": "ThNiIn", "space_group": "P-62m", "property": "optical response and colour of a metal", "method": {"name": "r²SCAN", "program": "dft", "known_error": "In our tests on 21 metals, its reflectance near 633 nm missed the measured one by 4 percentage points in the median, but by 19 to 28 in copper, TiN and AuAl₂, and in an earlier test by 38 in VN."}, "notes": ["The spectrum is that of independent particles, without local fields or spin–orbit coupling. The free electrons' damping isn't calculated, but taken as 0.1 eV. The transitions between bands are smeared by 0.1 eV, and their lifetimes, which would smooth peaks and dips, are left out.", "A reflectance is a flat surface's at normal incidence, and the colour is that of its mirror reflection in daylight. They and ε are means over polarisations. The film is free-standing and has that mean ε, and the sunlight is AM1.5G. The sphere is far smaller than the wavelength, and a value for a range is a mean over photon energy.", "The lowest plasmon is taken as the first energy at which ε₁ rises through zero with an ε₂ under 2, or under 5 if that zero is sharp. The strongest peak of energy loss can lie far higher. Over 8 eV ε₁ often grazes zero, so the plasmon can be many eV wide, and another zero could have counted. Its energy hasn't been tested against measurement."], "structure": {"cell": {"a": 7.325, "c": 4.15}, "sites": [["Th", "3f", 0.4182, 0, 0], ["Ni", "1a", 0, 0, 0], ["Ni", "2d", "1/3", "2/3", 0.5], ["In", "3g", 0.7577, 0, 0.5]], "relaxed_in": "r²SCAN", "starting_structure": "a calculated one from the Materials Project"}, "values": {"unscreened_plasma_energy_of_free_electrons_eV": 2.84, "least_unscreened_plasma_energy_over_polarisations_eV": 2.4, "polarisation_of_plasmon_and_onset": "along c", "lowest_plasmon_eV": 13.65, "interband_onset_eV": null, "reflectance_percent": {"450 nm": 55, "550 nm": 58, "633 nm": 60, "650 nm": 59}, "permittivity_at_633_nm": {"ε1": -0.07, "ε2": 29}, "interband_ε2": {"0.5 eV": 48, "0.75 eV": 36, "1 eV": 39, "1.25 eV": 42, "1.5 eV": 29, "2 eV": 28, "3 eV": 15, "5 eV": 8.1}, "plasmonic_quality_−ε1/ε2_at_633_nm": 0.0, "colour_CIELAB": {"L*": 81, "a*": 1, "b*": 3, "C*": 3}, "sunlight_absorbed_by_an_opaque_piece_percent": 41, "daylight_through_a_10_nm_film_percent": 18, "width_of_hyperbolic_range_eV": 0.0, "absorption_of_a_small_sphere_in_water_um2_per_um3": {"400 to 700 nm": 13, "700 to 1350 nm": 4.0}, "mean_interband_ε2_from_800_to_2500_nm": 38}, "ground_state": {"method": "r²SCAN", "program": "dft", "energy_above_hull_meV_per_atom": 0, "magnetic_order": "none"}, "notes_on_the_results": {"notes": ["The free electrons' plasma energy is 2.84 eV (2.4 across c and 3.6 along c). The plasmon is given for light polarised along c, where the crystal conducts best. That polarisation's ε₁ first rises through zero at 1.14 eV, but with an ε₂ of 29 that is too damped to count as a plasmon. The lowest zero that is sharp, or has little loss, is the plasmon at 13.65 eV.", "For light polarised along c, the ε₂ of the transitions between bands is already over 1 at 0.3 eV, the lowest energy that is looked at, so no onset is given. A clear window, in which it stays under 1 just above the plasmon, is looked for only where the plasmon lies under 5 eV.", "At 633 nm, by axis, ε is 0.48 + 31i across c and −1.2 + 25i along c. Depending on the polarisation, it reflects 60% across c and 58% along c, a contrast of 2 points.", "The absorption of a small sphere of it in water has no strong, clear peak between 0.5 and 5 eV, but rises to 66 μm² per μm³ by 5 eV. The sphere's plasmon needs ε₁ near −3.5 and a small ε₂.", "From 0.31 eV to 1.14 eV, ε₁ is negative for one polarisation and positive for another, and that is the widest of several such stretches. But to count as hyperbolic it has to be larger in size than ε₂ in both, and no such range is 0.05 eV wide. Within that stretch it comes nearest at 0.52 eV, where ε is 19 + 45i across c and −29 + 66i along c."]}, "run_times": {"this_property": ["r²SCAN single point with independent-particle optics (9 atoms, 396 k-points, 106 empty bands): 34 min on 4 vCPUs (AMD EPYC)."]}}